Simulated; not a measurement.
{"formula": "Ba4GeI4", "space_group": "C2/m", "property": "band gap", "method": {"name": "HSE06, without phonons or spin–orbit coupling, but for the values that name the coupling", "program": "dft", "known_error": "In our tests on 27 semiconductors to which it gave under 1 eV, HSE06 missed the measured gap by 0.2 eV on average."}, "notes": ["The change that spin–orbit coupling makes to the gap is from HSE06 made self-consistent with it.", "Coordinates of k are in the reciprocal axes of the conventional cell."], "structure": {"cell": {"a": 16.605, "b": 4.936, "c": 11.666, "beta": 118.39}, "sites": [["Ba", "4i", 0.1804, 0, 0.2781], ["Ba", "4i", 0.4176, 0, 0.1007], ["Ge", "2a", 0, 0, 0], ["I", "4i", 0.202, 0, 0.8028], ["I", "4i", 0.3916, 0, 0.578]], "relaxed_in": "r²SCAN+rVV10", "starting_structure": "a calculated one from the Alexandria database"}, "values": {"band_gap_eV": 0.76, "gap_type": "indirect", "valence_top_at": "Γ", "conduction_bottom_at": "zone-boundary point k = (1, 0, 0)", "least_direct_gap_eV": 0.79, "least_direct_gap_at": "zone-boundary point k = (1, 0, 0)", "band_gap_with_spin_orbit_eV": 0.75, "least_direct_gap_with_spin_orbit_eV": 0.79}, "ground_state": {"method": "r²SCAN+rVV10", "program": "dft", "energy_above_hull_meV_per_atom": 18, "band_gap_eV": 0.47, "band_gap_with_spin_orbit_eV": 0.46, "magnetic_order": "none"}, "notes_on_the_results": {"notes": ["The coupling changes the ground state's gap by at most a third, and on average narrows its direct gaps by under a third of the least one, so the bands are taken not to be inverted by it."]}, "run_times": {"this_property": ["HSE06 single point with band energies (9 atoms, 54 k-points, bands at 5 k-points): 40 s on 32 vCPUs (Intel Xeon).", "HSE06 single point with band energies, 2 runs (9 atoms): 14 s (10 k-points, bands at 5 k-points) and 43 s (24 k-points, bands at 4 k-points) on 16 vCPUs (Intel Xeon).", "HSE06+SOC single point (9 atoms, 24 k-points): 2.2 min on 16 vCPUs (Intel Xeon).", "Together these used 71 vCPU-minutes."]}}